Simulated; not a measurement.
{"formula": "Y2Ti2Ge2N", "space_group": "I4/mmm", "property": "magnetic ground state among collinear orders", "method": {"name": "r²SCAN", "program": "dft", "known_error": "On metals with no moment on V to Ni or in an f shell in our tests, it told rightly whether a magnet has a net moment or is an antiferromagnet in 4 of 7, gave moments to 7 of 18 that have no magnetic order, and made weak magnets' moments several times too large. Its competing phases and elements may have used any of our builds. Put on one zero, their energies agreed within 0.13 meV per atom in nine of ten, but about one magnetic run in fifty ended in another state."}, "notes": ["The moments are spins alone, and a site's is that within a sphere whose radius is about 0.4 of its atom's shortest bond.", "The polarisation is averaged over about 0.1 eV.", "r²SCAN can give a metal moments that are too large, or that the real one lacks, and can choose the wrong order."], "caution": "Some of these results are doubtful; see the notes after them.", "structure": {"cell": {"a": 4.123, "c": 15.04}, "sites": [["Y", "4e", 0, 0, 0.1679], ["Ti", "4c", 0, 0.5, 0], ["Ge", "4e", 0, 0, 0.3726], ["N", "2a", 0, 0, 0]], "relaxed_in": "r²SCAN", "starting_structure": "a calculated one from the Alexandria database"}, "values": {"magnetic_order": "ferromagnetic", "kind_of_order_is_decided_in_this_method": false, "net_moment_μB_per_formula_unit": 2.68, "magnetisation_T": 0.24, "site_moments_μB": {"Y": 0.13, "Ti": 0.58, "Ge": -0.07, "N": -0.06}, "spin_polarisation_at_fermi_level_percent": 32, "list_of_orders": [{"order": "parallel spins", "energy_meV_per_magnetic_atom": 0}, {"order": "spins opposed in half of the Ti–Ti pairs at 2.92 Å and half at 7.52 Å (0.4 μB on Ti)", "energy_meV_per_magnetic_atom": 8.9}, {"order": "spins opposed in none of the Ti–Ti pairs at 2.92 Å and half at 7.52 Å", "energy_meV_per_magnetic_atom": 19.4}, {"order": "no moments", "energy_meV_per_magnetic_atom": 20}]}, "ground_state": {"method": "r²SCAN", "program": "dft", "energy_above_hull_meV_per_atom": 4}, "notes_on_the_results": {"notes": ["By their coarse meshes of k-points, the list's energies can be several meV off.", "The magnetic order is undecided, since the lowest states are too close to rank with confidence. One of them has opposed spins and no net moment, and the values are for another. The pairs that N bridges at over 140° are Ti–N–Ti at 4.12 Å (180°).", "This is the lowest state found from ten collinear starts. The list's distances and energies, per Ti, are from rougher runs with fewer k-points, on the structure relaxed from parallel spins. With the two compared states relaxed and with the full k-points, the best other state lies 0.2 meV per Ti higher. The best other state turns over less often than the simplest orders do, as with two layers up and two down, or unevenly, as with one spin in four. None of those simplest orders was found below the state without moments. Against parallel spins, that lies at +10.9 meV per Ti with the full k-points."]}}